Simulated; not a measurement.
{"title": "Dissociative adsorption, on bare α-quartz SiO₂(0001), closed by siloxane bridges: Sn(NMe₂)₄ dissociates at its bond to NMe₂", "sort": "dissociative adsorption", "process": "Steps of this sort occur in chemical vapour and atomic layer deposition. These molecules and this surface are one of many combinations that were calculated for comparison, and need not be a working process.", "equation": "Sn(NMe₂)₄ → Sn(NMe₂)₃* + NMe₂*", "notation": "A star marks what is bound to the surface. NMe₂ is dimethylamido.", "surface": "bare α-quartz SiO₂(0001), closed by siloxane bridges", "molecules": ["Sn(NMe₂)₄, tetrakis(dimethylamido)tin (TDMASn)"], "series": [{"series": "on several surfaces: Sn(NMe₂)₄ dissociates at its bond to NMe₂", "what_changes": "the surface", "here": "bare α-quartz SiO₂(0001), closed by siloxane bridges"}, {"series": "on bare α-quartz SiO₂(0001), closed by siloxane bridges: M(NMe₂)₄ dissociates at its bond to NMe₂", "what_changes": "the central atom M", "here": "Sn"}], "method": {"slab": "The slab was cut from the bulk crystal, with five planes of Si. Its lowest layers are held at the bulk's places, and their cut bonds are capped with OH. Its top was annealed with the learned potential PET-MAD-S 1.6, and r²SCAN+rVV10 then chose among several forms. The cell has r²SCAN+rVV10's own lattice constants. Its highest filled level lies at its back. For this record DFT relaxed all but the 56 held atoms of the slab's 126 (Si₃₅H₁₄O₇₇), in a periodic cell of 12.88 by 12.88 Å at 120° (1.44 nm²) that is 27.5 Å high.", "dft": "Plane-wave PAW DFT in our DFT code, with a cutoff of 540 eV (around which the plane waves fade out), the Γ point alone, Gaussian smearing of 0.01 eV and a dipole correction. Each gas is one molecule in a box, at the same cutoff. Structures were converged on r²SCAN+rVV10's own forces, to 0.03 eV/Å unless a doubt says otherwise, by our optimiser, in which a learned potential only chooses the next point. Each energy is then a single point with a search for lower electronic states, magnetic ones included. The values in HSE06-D3(BJ), rev-vdW-DF2, RPBE and ωB97M-V are such single points on r²SCAN+rVV10's structures, and not those methods' own minima or saddles. RPBE has no dispersion term, so can put a state that dispersion binds, as it does a large adsorbed molecule, far too high.", "search": "Paths were searched with the potential PET-MAD (PET-MAD-S 1.6, learned from r²SCAN without spin), with D3(BJ) added. From 4 choices of reacting atoms it relaxed 160 poses with the bonds half made, tried to climb from 32 of them to saddles, and drove the bonds from 52 other starts, and found 37 paths, repeats included. A second learned potential made 180 further searches for saddles and relaxed 200 poses of the adsorbed gas. The path that is given began as the second potential's proposal. 2 of the lowest paths were then tried in DFT. The record gives one that runs downhill from the gas if there is one, and otherwise the lowest, preferring those without side reactions. Each saddle has a negative curvature in DFT, and was followed down on both sides. A lower path, or another reaction altogether, may exist. Any barrier between the gas and the path's start wasn't searched for in DFT.", "zero_point_terms": "They are harmonic, from the vibrations of 19 atoms at and around the reacting bonds, with all the others held. Each is for r²SCAN+rVV10's own states, and needn't suit a method whose value is between others. None is given for a value whose free molecule isn't wholly among those atoms.", "warnings": "The optimiser's points go through the program's interface for dynamics, which can warn of a trajectory's energy whenever the search jumps to an unrelated structure. A real change of electronic state at a given structure shows against its single point, and is then listed as a doubt."}, "known_errors": ["This sort of step missed our check against measurements. Against 2 measured activation energies of water's and methanol's sticking on Si(001), with zero-point terms added, r²SCAN+rVV10 was off by 0.45 eV on average (123% of their mean size), and too low in each. On the same structures the error was 0.27 eV (74%) in HSE06-D3(BJ), 0.33 eV (92%) in rev-vdW-DF2, 0.15 eV (40%) in RPBE. An apparent activation energy of sticking is only a rough measure of the saddle's energy from the gas. No precursor was checked.", "In 97 random steps of this kind, searched with one potential, a second search with twice the tries found a path more than 0.1 eV lower, or one with no barrier, in 16, where barriers averaged 0.9 eV. Three slower ones hadn't ended, and neither search can find a mechanism that wasn't among its routes.", "On our structures, mostly of non-metals, VASP's single points repeated 133 of r²SCAN+rVV10's barriers to 0.008 eV on average (1% of their mean size), and 159 reaction energies to 0.012 eV (1%). A finer k-mesh moved such values by under 0.01 eV on average (under 1%), and by 0.17 eV at most.", "Energies are electronic ones, extrapolated to no smearing, with no zero-point, thermal or entropy terms and no spin–orbit coupling. They hold for this slab and coverage, and the slab's size wasn't varied for this case."], "doubts": ["This face is a dense and perfect network, which holds both Si atoms of an opened bridge close together. So a high energy here is probably mostly strain, and says little about an amorphous film's siloxane bridges."], "reacting_bonds": {"site_and_mechanism": "with the molecule's Sn brought to an O atom bonded to two Si, and its N to a Si atom bonded to four O, across the bond between those", "bonds_to_form": ["Sn127–O76", "N129–Si69"], "bonds_to_break": ["Sn127–N129", "O76–Si69"]}, "outcome": "One saddle was found on the path.", "values": [{"quantity": "barrier", "definition": "The energy of the saddle less that of the path's start.", "eV": {"r²SCAN+rVV10": 3.42, "HSE06-D3(BJ)": 3.37, "rev-vdW-DF2": 3.3, "RPBE": 4.01, "ωB97M-V": 3.3}, "agreement": "The slab's 4 methods with dispersion span 0.12 eV, or 4% of r²SCAN+rVV10's value.", "zero_point_term_to_add_eV": {"r²SCAN+rVV10": 0.02}}, {"quantity": "saddle's energy from the gas", "definition": "The energy of the saddle less that of the reactants apart. It's negative where the saddle lies below the gas's level.", "eV": {"r²SCAN+rVV10": 2.76, "HSE06-D3(BJ)": 2.61, "RPBE": 4.7, "ωB97M-V": 2.54}}, {"quantity": "reverse barrier", "definition": "The energy of the saddle less that of the path's end.", "eV": {"r²SCAN+rVV10": 0.02, "HSE06-D3(BJ)": 0.02, "rev-vdW-DF2": 0.03, "RPBE": 0.11, "ωB97M-V": 0.03}, "agreement": "The slab's 4 methods with dispersion span 0.01 eV.", "zero_point_term_to_add_eV": {"r²SCAN+rVV10": -0.01}}, {"quantity": "largest rise", "definition": "Each method's own largest rise from one state to a later one, between the reactants and the products, among the states that it calculated. In r²SCAN+rVV10 it's from the path's start to the saddle.", "eV": {"r²SCAN+rVV10": 3.42, "HSE06-D3(BJ)": 3.37, "rev-vdW-DF2": 3.3, "RPBE": 4.7, "ωB97M-V": 3.3}, "agreement": "The slab's 4 methods with dispersion span 0.12 eV, or 4% of r²SCAN+rVV10's value.", "zero_point_term_to_add_eV": {"r²SCAN+rVV10": 0.02}}, {"quantity": "adsorption energy", "definition": "The energy of the path's start less that of the reactants apart. It's negative where the gas binds, before it reacts. Only places near the reacting sites were searched.", "eV": {"r²SCAN+rVV10": -0.66, "HSE06-D3(BJ)": -0.77, "rev-vdW-DF2": -0.56, "RPBE": 0.7, "ωB97M-V": -0.76}, "agreement": "The slab's 4 methods with dispersion agree on the sign, and span 0.21 eV, or 32% of r²SCAN+rVV10's value. RPBE, without dispersion, has the opposite sign to r²SCAN+rVV10."}, {"quantity": "reaction energy"}], "notes": ["No rate is given, since the barrier or the vibrations that were calculated don't support one."], "states": {"about": "All of these are r²SCAN+rVV10's, unless a key names another method. An atom's number is its place in the cell, and a bonded neighbour is any atom within about 1.3 times the sum of the covalent radii, which at a saddle can be a mere contact. Energies count from the surface before the step, with any arriving gas far away. An imaginary wavenumber is from DFT's curvature along a direction that the optimiser's model gave, so its size is a lower limit. A slab's gap and edges are those of the whole thin slab at its k-points, surface states and underside included, so they aren't the material's own. Where a molecule has no bound empty level, its LUMO is a state of its box. The dipole is the whole cell's, and is positive where its positive end is on top.", "in_order": [{"state": "the surface before the step", "is": "a minimum", "lengths_Å": {"O76–Si69": 1.6}, "bonded_neighbours_Å": {"Si69": "O76 1.60, O125 1.61, O81 1.61, O60 1.62", "O76": "Si69 1.60, Si91 1.61"}, "bader_charges_e": {"Si69": 3.35, "O76": -1.67}, "gap_eV": {"r²SCAN+rVV10": 6.53, "HSE06-D3(BJ)": 7.72}, "band_edges_from_the_vacuum_eV": {"r²SCAN+rVV10": {"highest_filled": -8.78, "lowest_empty": -2.26}, "HSE06-D3(BJ)": {"highest_filled": -9.71, "lowest_empty": -1.99}}, "dipole_e_Å": -0.36}, {"state": "the arriving gas", "is": "a molecule of SnC₈H₂₄N₄", "lengths_Å": {"Sn127–N129": 2.03}, "bonded_neighbours_Å": {"Sn127": "N129 2.03, N147 2.03, N156 2.03, N138 2.03", "N129": "C128 1.45, C130 1.45, Sn127 2.03"}, "bader_charges_e": {"Sn127": 2.14, "N129": -1.23}, "homo_lumo_gap_eV": {"r²SCAN+rVV10": 3.89, "HSE06-D3(BJ)": 4.82}}, {"state": "the path's start", "is": "a minimum", "energy_eV": -0.66, "lengths_Å": {"Sn127–O76": 4.12, "N129–Si69": 3.49, "Sn127–N129": 2.04, "O76–Si69": 1.6}, "bonded_neighbours_Å": {"Si69": "O76 1.60, O125 1.61, O81 1.61, O60 1.63", "O76": "Si69 1.60, Si91 1.61", "Sn127": "N147 2.02, N129 2.04, N138 2.04, N156 2.06", "N129": "C130 1.45, C128 1.46, Sn127 2.04"}, "bader_charges_e": {"Si69": 3.35, "O76": -1.68, "Sn127": 2.13, "N129": -1.21, "sum over the atoms from the gas": 0.04}, "gap_eV": {"r²SCAN+rVV10": 2.75, "HSE06-D3(BJ)": 3.66}, "dipole_e_Å": -0.15}, {"state": "the saddle", "is": "a saddle", "energy_eV": 2.76, "lengths_Å": {"Sn127–O76": 2.02, "N129–Si69": 1.71, "Sn127–N129": 3.88, "O76–Si69": 2.66}, "angles_deg": {"N129–Sn127–O76": 60, "Si69–O76–Sn127": 118, "Sn127–N129–Si69": 82, "O76–Si69–N129": 98}, "imaginary_wavenumber_per_cm": 28, "bonded_neighbours_Å": {"Si69": "O125 1.59, O81 1.64, O60 1.74, N129 1.71", "O76": "Si91 1.60, Sn127 2.02", "Sn127": "N138 2.01, N147 2.01, N156 2.02, O76 2.02", "N129": "C128 1.46, C130 1.46, Si69 1.71"}, "bader_charges_e": {"Si69": 3.27, "O76": -1.51, "Sn127": 2.24, "N129": -1.54, "sum over the atoms from the gas": -0.01}, "gap_eV": {"r²SCAN+rVV10": 3.39, "HSE06-D3(BJ)": 4.38}, "dipole_e_Å": 0.26}, {"state": "the path's end", "is": "a minimum", "lengths_Å": {"Sn127–O76": 2.0, "N129–Si69": 1.7, "Sn127–N129": 4.09, "O76–Si69": 2.91}, "bonded_neighbours_Å": {"Si69": "O125 1.60, O81 1.64, O60 1.71, N129 1.70", "O76": "Si91 1.59, Sn127 2.00", "Sn127": "O76 2.00, N138 2.01, N147 2.01, N156 2.02", "N129": "C128 1.46, C130 1.46, Si69 1.70"}, "bader_charges_e": {"Si69": 3.28, "O76": -1.5, "Sn127": 2.24, "N129": -1.55, "sum over the atoms from the gas": -0.01}, "gap_eV": {"r²SCAN+rVV10": 3.38, "HSE06-D3(BJ)": 4.36}, "dipole_e_Å": 0.27}]}, "structures": {"about": "Positions in Å of the reacting groups and the atoms that hold them, with the vacuum along +z. The slab is periodic in its plane, so two bonded atoms may be printed a cell apart. The minima and saddles are r²SCAN+rVV10's.", "the path's start": "O60 6.78 5.04 11.71; Si69 6.91 5.10 13.33; O76 7.96 6.24 13.72; O81 5.45 5.38 13.95; Si91 7.88 7.79 13.33; O125 7.42 3.65 13.82; Sn127 6.95 6.40 17.71; C128 5.90 3.77 16.85; N129 7.10 4.59 16.78; C130 8.29 3.78 16.96; H131 5.80 3.22 17.80; H132 5.91 3.03 16.04; H133 5.01 4.39 16.72; H134 9.20 4.38 16.89; H135 8.34 3.02 16.17; H136 8.32 3.23 17.91; C137 7.38 7.62 20.39; N138 7.46 6.35 19.69; C139 8.58 5.55 20.15; H140 6.53 8.21 20.03; H141 8.29 8.24 20.30; H142 7.22 7.44 21.47; H143 8.46 5.32 21.22; H144 8.63 4.61 19.61; H145 9.56 6.06 20.04; C146 4.35 7.37 16.54; N147 5.04 7.06 17.78; C148 4.16 6.57 18.81; H149 3.64 8.19 16.69; H150 5.05 7.66 15.76; H151 3.77 6.51 16.16; H152 3.41 7.34 19.07; H153 4.72 6.33 19.71; H154 3.60 5.67 18.50; C155 9.46 7.63 16.87; N156 8.03 7.80 16.64; C157 7.63 9.18 16.88; H158 9.78 6.64 16.55; H159 9.76 7.78 17.92; H160 10.01 8.36 16.27; H161 7.92 9.55 17.88; H162 6.55 9.29 16.78; H163 8.11 9.83 16.14", "the saddle": "O60 6.32 4.29 12.12; Si69 6.40 4.57 13.83; O76 7.80 6.65 14.72; O81 5.21 5.70 13.78; Si91 7.85 7.80 13.62; O125 7.99 4.46 13.81; Sn127 7.68 7.10 16.69; C128 4.87 3.84 16.09; N129 6.12 3.81 15.34; C130 7.08 3.03 16.10; H131 5.09 4.10 17.13; H132 4.37 2.86 16.08; H133 4.18 4.59 15.71; H134 8.06 3.00 15.63; H135 6.73 2.00 16.23; H136 7.21 3.48 17.09; C137 9.44 6.19 18.91; N138 8.95 5.84 17.59; C139 9.93 5.12 16.80; H140 8.71 6.78 19.46; H141 10.38 6.77 18.87; H142 9.64 5.28 19.49; H143 10.12 4.13 17.24; H144 9.57 4.97 15.78; H145 10.89 5.65 16.74; C146 4.67 7.40 16.61; N147 5.78 6.72 17.24; C148 5.56 6.45 18.65; H149 4.40 8.35 17.10; H150 4.88 7.60 15.56; H151 3.78 6.76 16.65; H152 5.43 7.37 19.26; H153 6.39 5.87 19.06; H154 4.64 5.86 18.77; C155 9.63 9.36 17.08; N156 8.24 8.98 17.15; C157 7.33 10.11 17.04; H158 10.28 8.48 17.07; H159 9.91 9.97 17.96; H160 9.85 9.96 16.18; H161 7.47 10.79 17.89; H162 6.29 9.77 17.06; H163 7.49 10.68 16.12", "the path's end": "O60 6.25 4.15 12.09; Si69 6.44 4.59 13.73; O76 7.99 6.77 14.87; O81 5.24 5.71 13.73; Si91 7.94 7.83 13.67; O125 8.01 4.79 13.54; Sn127 7.90 7.27 16.80; C128 5.12 3.71 16.06; N129 6.33 3.83 15.25; C130 7.46 3.32 16.01; H131 5.37 4.01 17.08; H132 4.75 2.68 16.08; H133 4.33 4.36 15.71; H134 8.42 3.56 15.56; H135 7.40 2.23 16.14; H136 7.45 3.79 17.00; C137 9.88 6.59 18.93; N138 9.35 6.17 17.65; C139 10.33 5.49 16.82; H140 9.14 7.14 19.50; H141 10.77 7.23 18.84; H142 10.17 5.71 19.52; H143 10.60 4.52 17.26; H144 9.94 5.32 15.82; H145 11.26 6.07 16.72; C146 4.89 7.21 16.75; N147 6.08 6.65 17.38; C148 5.90 6.41 18.80; H149 4.55 8.14 17.22; H150 5.07 7.40 15.69; H151 4.07 6.49 16.82; H152 5.67 7.32 19.38; H153 6.79 5.94 19.22; H154 5.06 5.72 18.95; C155 9.58 9.76 17.03; N156 8.25 9.21 17.23; C157 7.21 10.21 17.13; H158 10.33 8.97 17.03; H159 9.83 10.45 17.85; H160 9.67 10.32 16.09; H161 7.33 10.96 17.93; H162 6.22 9.76 17.26; H163 7.22 10.75 16.17"}, "run_times": ["search for the step's paths with the learned potential PET-MAD and D3(BJ) (163 atoms): 15,062 s on 16 vCPUs (AMD EPYC).", "first guesses at the step's saddles with the learned potential PET-MAD and D3(BJ) (163 atoms): 831 s on 16 vCPUs (AMD EPYC).", "searches for saddles and their ends with a learned potential, and not DFT, 3 runs (163 atoms): 52 to 267 s each on one shared H100.", "turning groups about their bonds, with no energies: 4 s on 4 vCPUs (AMD EPYC).", "relaxations with a learned potential, and not DFT, 2 runs (163 atoms): 27 to 88 s each on one shared H100.", "checks of the proposed structures with the learned potential PET-MAD and D3(BJ) (163 atoms): 303 s on 8 vCPUs (AMD EPYC).", "r²SCAN+rVV10 relaxation in our DFT code, with the learned potential PET-MAD choosing the steps, 5 runs (126 to 163 atoms): 63 to 134 s each on 16 vCPUs (AMD EPYC, Intel Xeon).", "r²SCAN+rVV10 single point in our DFT code, with a search for lower electronic states, 8 runs (126 to 163 atoms): 65 to 159 s each on 16 vCPUs (AMD EPYC, Intel Xeon).", "r²SCAN+rVV10 relaxation of a molecule in our DFT code, with the learned potential PET-MAD choosing the steps (37 atoms): 37 s on 16 vCPUs (AMD EPYC).", "r²SCAN+rVV10 single point of a molecule in our DFT code, with a search for lower electronic states (37 atoms): 30 s on 16 vCPUs (AMD EPYC).", "r²SCAN+rVV10 search for saddles and their ends in our DFT code, with the learned potential PET-MAD choosing the steps (163 atoms): 1,865 s on 16 vCPUs (Intel Xeon).", "search for the lowest product with the learned potential PET-MAD and D3(BJ) (163 atoms): 520 s on 16 vCPUs (Intel Xeon).", "rev-vdW-DF2 single point of a molecule in our DFT code, with a search for lower electronic states (37 atoms): 29 s on 16 vCPUs (AMD EPYC).", "RPBE single point of a molecule in our DFT code, with a search for lower electronic states (37 atoms): 18 s on 16 vCPUs (AMD EPYC).", "HSE06-D3(BJ) single point of a molecule in our DFT code, with a search for lower electronic states (37 atoms): 10 s on one H200.", "ωB97M-V single point of a molecule in our DFT code, with a search for lower electronic states (37 atoms): 23 s on one H200.", "rev-vdW-DF2 single point in our DFT code, with a search for lower electronic states (126 atoms): 62 s on 16 vCPUs (AMD EPYC).", "RPBE single point in our DFT code, with a search for lower electronic states (126 atoms): 35 s on 16 vCPUs (AMD EPYC).", "HSE06-D3(BJ) single point in our DFT code, with a search for lower electronic states (126 atoms): 20 s on one H200.", "ωB97M-V single point in our DFT code, with a search for lower electronic states (126 atoms): 36 s on one H200.", "rev-vdW-DF2 single points on 3 structures in our DFT code, with a search for lower electronic states (163 atoms): 300 s on 16 vCPUs (Intel Xeon).", "RPBE single points on 3 structures in our DFT code, with a search for lower electronic states (163 atoms): 190 s on 16 vCPUs (Intel Xeon).", "HSE06-D3(BJ) single points on 3 structures in our DFT code, with a search for lower electronic states (163 atoms): 546 s on 16 vCPUs (AMD EPYC).", "ωB97M-V single points on 3 structures in our DFT code, with a search for lower electronic states (163 atoms): 2,027 s on 16 vCPUs (AMD EPYC).", "r²SCAN+rVV10 force constants by finite differences in our DFT code, 5 runs (37 to 163 atoms): 335 to 1,632 s each on 16 vCPUs (AMD EPYC, Intel Xeon)."]}